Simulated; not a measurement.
{"reaction": "CrO2Et2 → CrO2Et + Et", "what": "Loss of Et from diethyldioxochromium as a radical, in the gas", "ligands": {"Et": "ethyl"}, "about": "Each species is calculated as one uncharged molecule in vacuum, in its lowest form found, whatever its form in a real solid, liquid or vapour. Molecules are chosen to fill series, and some have never been made.", "series": ["Loss of Et from MO2Et2 as a radical, in the gas", "Loss of X from CrO2X2 as a radical, in the gas"], "method": {"program": "The DFT code, in Gaussian basis sets, with all electrons and scalar relativity (X2C).", "structures": "Shapes, conformers and spins were searched with the learned potential OrbMol-v2. The lowest few of each spin were then relaxed in PBE0-D3(BJ), which also gave the harmonic vibrations. That used x2c-TZVPPall on C and H, and the energies' basis on other atoms.", "energies": "Single points on those structures, each with a search for lower electronic states, in x2c-TZVPPall (quadruple zeta from K on) with added diffuse functions, and with no counterpoise correction. Open shells are unrestricted, and so is a singlet where that lowers it. Each species has the spin that is lowest in ωB97M-V, which is the main method. ωB97M(2) is a double hybrid. Its second-order term can fail badly for a partly filled d shell, above all in the first row.", "CCSD(T)": "On restricted Hartree–Fock orbitals, in x2c-TZVPPall, plus MP2's change on going to x2c-QZVPPall with added diffuse functions. Hf to Hg instead have cc-pwCVTZ-PP and cc-pwCVQZ-PP, with core potentials. The valence is correlated, with any shells just under it, and the rest is frozen. It isn't extrapolated to a complete basis.", "thermal_terms": "An ideal gas at 1 bar, of rigid rotors with PBE0-D3(BJ)'s unscaled harmonic vibrations. The entropy of modes under about 100 cm⁻¹ is damped by Grimme's formula. Only one conformer counts, so entropies and free energies of floppy molecules are rough. All the methods share these terms, and the spin–orbit shift.", "charges_and_bond_orders": "Intrinsic charges and spin populations come from the DFT code's own form of intrinsic atomic orbitals, and bond orders are Wiberg–Mayer indices in similar orbitals.", "spin_orbit_coupling": "Only degenerate radicals' first-order lowering is counted, from their PBE0 orbitals, or for a free atom from the DFT code's built-in PBE atom."}, "check_against_measurements": "On 30 measured transition metals' bond enthalpies (nearly all to F, Cl or methyl, and none of them to Zr or Hf), ωB97M-V is off by a mean of 18 kJ/mol (4.8%), and passes the marks that were set beforehand. Its changes between like molecules are 23% off, and 47 of the 49 clear ones have the right sign. The other methods' mean errors are PBE0-D3(BJ) 3.7%, r²SCAN-D4 6.2%, ωB97M(2) 5.3%, CCSD(T) 3.8% on 25. CCSD(T)'s leaves out 1 case with a free Cu atom or opposed spins, withheld by a rule made after this check showed that such values can be far off.", "check_of_the_search": "Of 139 random reactions that were searched again, with 2.5 times the effort and other random starts, 0 of 263 species and 2 of 32 saddles came out over 4 kJ/mol lower. The largest fall in a barrier was 41 kJ/mol (13%). The reaction enthalpies moved by a mean of 0.1 kJ/mol (0.04%). That leaves out 1 whose repeat hadn't ended.", "doubts": ["Some of these results are doubtful; see the notes after them."], "products_less_reactants": {"enthalpy_at_298_K_kJ_per_mol": {"ωB97M-V": 172.9, "PBE0-D3(BJ)": 172.4, "r²SCAN-D4": 192.1, "ωB97M(2)": 226.1, "CCSD(T)": 198.7}, "agreement": "The 5 values agree on its sign. They span 54 kJ/mol, or 31% of ωB97M-V's.", "its_parts_kJ_per_mol": {"ωB97M-V electronic energy": 186.9, "spin–orbit shift": 0.0, "PBE0-D3(BJ) zero-point energy": -16.6, "heating to 298 K": 2.6}, "PBE0-D3(BJ)_entropy_at_298_K_J_per_mol_K": 191, "ωB97M-V_Gibbs_energy_at_1_bar_kJ_per_mol": {"298 K": 116, "500 K": 76, "700 K": 36}, "D3(BJ)_dispersion's_part_of_PBE0's_value_kJ_per_mol": 10.9}, "the_broken_bond_in_PBE0-D3(BJ)": {"ligand": "Et", "distances_Å": {"Cr–C": 1.961}, "bond_order": 0.81, "relaxed_force_constant_N_per_m": 218, "ligand's_intrinsic_charge_e": -0.18, "ligand's_Bader_charge_e": -0.2, "electronic_energy_to_part_the_unrelaxed_fragments_kJ_per_mol": 247, "their_relaxation_afterwards_kJ_per_mol": {"the rest": -36, "the ligand": -23}}, "ceilings_on_the_rate": {"method": "A rough ceiling, as no path was searched: the equilibrium constant, times the rate at which the two products would rejoin if every collision of hard spheres 5 Å across did so, and at most kT/h. A barrier to rejoining, a change of spin or the need to line up makes the real rate lower, perhaps by powers of ten. It's the forward rate alone, in the high-pressure limit, so a small molecule at a reactor's pressure can be far slower, and a surface far faster. The rates aren't checked against measurements, and an error of 10 kJ/mol changes one 8-fold at 300 °C. The methods share their entropies, whose error can be tenfold too, and isn't in the spread.", "200 °C": {"log10_of_the_rate_per_s": {"ωB97M-V": 0.9, "PBE0-D3(BJ)": 1.0, "r²SCAN-D4": -1.2, "ωB97M(2)": -4.9, "CCSD(T)": -1.9}, "spread_across_methods_in_powers_of_ten": 5.9, "in_ωB97M-V": {"set_by": "the products' parting", "ΔH_kJ_per_mol": 172, "log10_of_the_prefactor_of_exp(−ΔH/RT)_per_s": 19.9}}, "300 °C": {"log10_of_the_rate_per_s": {"ωB97M-V": 4.3, "PBE0-D3(BJ)": 4.3, "r²SCAN-D4": 2.5, "ωB97M(2)": -0.6, "CCSD(T)": 1.9}, "spread_across_methods_in_powers_of_ten": 4.9, "in_ωB97M-V": {"set_by": "the products' parting", "ΔH_kJ_per_mol": 171, "log10_of_the_prefactor_of_exp(−ΔH/RT)_per_s": 19.9}}, "400 °C": {"log10_of_the_rate_per_s": {"ωB97M-V": 6.6, "PBE0-D3(BJ)": 6.7, "r²SCAN-D4": 5.1, "ωB97M(2)": 2.5, "CCSD(T)": 4.6}, "spread_across_methods_in_powers_of_ten": 4.2, "in_ωB97M-V": {"set_by": "the products' parting", "ΔH_kJ_per_mol": 170, "log10_of_the_prefactor_of_exp(−ΔH/RT)_per_s": 19.8}}}, "species": [{"species": "CrO2Et2", "name": "diethyldioxochromium", "formula": "C4H10CrO2", "spin": "singlet", "starts_relaxed": {"by the learned potential": 32, "by DFT, until clearly higher": 3}, "in_PBE0-D3(BJ)": {"bonds_to_the_centre": [{"ligand": "O", "count": 2, "distances_Å": {"Cr–O": 1.551}, "bond_order": 1.83, "relaxed_force_constant_N_per_m": 871, "ligand's_intrinsic_charge_e": -0.5}, {"ligand": "Et", "count": 2, "distances_Å": {"Cr–C": 1.961}, "bond_order": 0.81, "relaxed_force_constant_N_per_m": 218, "ligand's_intrinsic_charge_e": -0.18}], "angles_degrees": {"C–Cr–C": [114], "C–Cr–O": [107, 108], "O–Cr–O": [113]}, "centre's_charge_e": {"intrinsic": 1.36, "Bader": 1.87}, "dipole_moment_D": 3.3, "highest_filled_level_eV": -8.21, "orbital_gap_eV": 5.07, "zero_point_energy_kJ_per_mol": 357.7, "entropy_at_298_K_J_per_mol_K": 401, "strongest_harmonic_infrared_bands_[cm⁻¹,km/mol]": [[540, 79], [1107, 100], [1129, 211], [1172, 73], [3042, 53]], "atoms_Å": "Cr 0.000 0.000 0.000; O 0.745 -1.361 0.006; O -1.335 -0.038 -0.790; C -1.328 -0.514 2.610; C -0.429 0.443 1.862; H -0.884 -1.509 2.663; H -2.298 -0.605 2.119; H -1.501 -0.169 3.633; H -0.869 1.443 1.766; H 0.566 0.526 2.317; C 1.539 1.037 -2.324; C 1.169 1.304 -0.882; H 2.068 0.089 -2.423; H 2.189 1.827 -2.711; H 0.651 0.996 -2.955; H 0.605 2.237 -0.760; H 2.043 1.318 -0.220"}}, {"species": "CrO2Et", "name": "ethyldioxochromium", "formula": "C2H5CrO2", "spin": "doublet", "⟨S²⟩_in_ωB97M-V": 0.773, "starts_relaxed": {"by the learned potential": 24, "by DFT, until clearly higher": 2}, "in_PBE0-D3(BJ)": {"bonds_to_the_centre": [{"ligand": "O", "count": 2, "distances_Å": {"Cr–O": 1.567}, "bond_order": 1.77, "relaxed_force_constant_N_per_m": 811, "ligand's_intrinsic_charge_e": -0.59}, {"ligand": "Et", "count": 1, "distances_Å": {"Cr–C": 1.967}, "bond_order": 0.76, "relaxed_force_constant_N_per_m": 231, "ligand's_intrinsic_charge_e": -0.14}], "angles_degrees": {"C–Cr–O": [112], "O–Cr–O": [122]}, "centre's_charge_e": {"intrinsic": 1.32, "Bader": 1.79}, "centre's_intrinsic_spin_population": 1.19, "dipole_moment_D": 5.22, "highest_filled_level_eV": -7.65, "orbital_gap_eV": 5.06, "zero_point_energy_kJ_per_mol": 185.3, "entropy_at_298_K_J_per_mol_K": 336, "strongest_harmonic_infrared_bands_[cm⁻¹,km/mol]": [[1068, 60], [1087, 326], [1103, 33], [1619, 22], [2409, 28]], "atoms_Å": "Cr 0.000 0.000 0.000; O -1.504 -0.121 0.425; O 0.434 0.068 -1.504; C 1.599 0.084 1.611; C 1.146 -1.220 1.033; H 1.055 1.002 1.152; H 1.365 0.223 2.665; H 2.634 0.343 1.400; H 0.596 -1.866 1.706; H 1.877 -1.745 0.428"}}, {"species": "Et", "name": "ethyl radical", "formula": "C2H5", "smiles": "[CH2]C", "spin": "doublet", "⟨S²⟩_in_ωB97M-V": 0.753}], "notes_on_the_results": {"doubts": ["ωB97M-V's reaction energy is 26 kJ/mol below CCSD(T)'s 213 (both electronic), so the main value is unsure.", "CCSD(T) is unsure for CrO2Et, whose T1 diagnostic is 0.040."]}, "run_times": ["search over shapes, conformers and spins, with the learned potential OrbMol-v2, 3 runs (7 to 17 atoms): 14 to 124 s each on 4 vCPUs (AMD EPYC, Intel Xeon).", "PBE0-D3(BJ) relaxations and vibrations, in the DFT code (17 atoms): 248 s on 8 vCPUs (AMD EPYC).", "single points in four functionals, with PBE0's charges and bond orders, in the DFT code (17 atoms): 132 s on 8 vCPUs (AMD EPYC).", "PBE0-D3(BJ) relaxations and vibrations, in the DFT code, 2 runs (7 to 10 atoms): 20 to 390 s each on 4 vCPUs (AMD EPYC).", "single points in four functionals, with PBE0's charges and bond orders, in the DFT code, 2 runs (7 to 10 atoms): 19 to 162 s each on 4 vCPUs (AMD EPYC).", "CCSD(T) in a triple-zeta basis, and MP2 in a quadruple-zeta one, in the DFT code, 2 runs (10 to 17 atoms): 330 to 542 s each on 16 vCPUs (AMD EPYC).", "CCSD(T) in a triple-zeta basis, and MP2 in a quadruple-zeta one, in the DFT code (7 atoms): 9 s on 4 vCPUs (AMD EPYC).", "PBE0-D3(BJ) single points of the two unrelaxed fragments, in the DFT code (10 atoms): 12 s on 4 vCPUs (AMD EPYC)."]}